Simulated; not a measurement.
{"formula": "AgNiF3", "space_group": "R-3c", "property": "refractive index and optical absorption", "method": {"name": "r²SCAN+U by independent particles, moved to HSE06's gap, without excitons, local fields, phonons or spin–orbit coupling", "program": "dft", "known_error": "We have no test on magnets, and in our tests on 54 other crystals with direct gaps over 1.2 eV, it missed the refractive index measured below the gap by 3% on average."}, "notes": ["In a magnet one shift for all transitions is crude, and those within an ion's own shell, which colour many such crystals, are missing.", "The onsets share the error of HSE06's gap. In our tests on 44 magnetic insulators of 3d metals, HSE06 missed the measured gap, mostly an edge of absorption, by 0.7 eV on average, and was usually too wide.", "The remaining notes are on the crystal's structure and ground state.", "In our tests on five chlorides and bromides, the gap in r²SCAN with a U was up to 1.5 eV too narrow. We have tested no fluoride, whose gap may be several eV too narrow.", "r²SCAN+U can choose the wrong magnetic order, or give one to a crystal that really has none."], "structure": {"cell": {"a": 5.597, "c": 13.457}, "sites": [["Ag", "6a", 0, 0, 0.25], ["Ni", "6b", 0, 0, 0], ["F", "18e", 0.4283, 0, 0.25]], "relaxed_in": "r²SCAN+U (U = 2.4 eV on Ni)", "starting_structure": "a calculated one from the Alexandria database"}, "values": {"refractive_index_at_long_wavelengths": 1.66, "electronic_permittivity": 2.77, "refractive_index_at_589_nm": 1.68, "birefringence_at_long_wavelengths": 0.0, "birefringence_at_589_nm": 0.0, "abbe_number": 51, "onset_of_direct_absorption_at_1_per_μm_eV": 4.64, "onset_above_band_gap_eV": 0.64, "onset_of_direct_absorption_at_10_per_μm_eV": 6.17, "direct_absorption_at_589_nm_per_μm": 0, "efficiency_of_an_ideal_solar_cell_0.5_μm_thick_by_direct_absorption_percent": 0.0}, "ground_state": {"method": "r²SCAN+U", "program": "dft", "energy_above_hull_meV_per_atom": 0, "magnetic_order": "antiferromagnetic"}, "notes_on_the_results": {"notes": ["Every transition is moved up by 1.44 eV, which makes the least direct gap 4.17 eV, as in HSE06. The band gap in HSE06 is 3.99 eV, and without phonons nothing is absorbed between the two.", "The transition across r²SCAN+U's least direct gap, at Γ, is forbidden or nearly so: its Kane energy 2|p|²/m is under 0.01 eV. The first transition at that point whose mean Kane energy is 1 eV or more lies 2.40 eV higher.", "Direct absorption that is under 1 per μm, but can still matter in a thick piece, begins at the least direct gap of 4.17 eV.", "The polarisations' onsets lie close together: their spread, from where one reaches 1 per μm to where all do, is 0.08 eV.", "Up to 11 eV, the mean ε₂, smoothed, has peaks of 3.2 at 7.5 eV and 2.4 at 10.6 eV."]}, "run_times": {"this_property": ["HSE06 single point with band energies (10 atoms, 4×4×4 k-mesh, bands at 1 k-point, spin-polarised): 30 s on 16 vCPUs (AMD EPYC).", "r²SCAN+U single point with independent-particle optics (10 atoms, 7×7×7 k-mesh, 38 empty bands, spin-polarised): 8.1 min on 4 vCPUs (AMD EPYC).", "r²SCAN+U single point with independent-particle optics (10 atoms, 7×7×7 k-mesh, 1 k-point for the optics, 26 empty bands, spin-polarised): 18 s on 16 vCPUs (AMD EPYC).", "Together these used 45 vCPU-minutes."]}}